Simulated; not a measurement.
{"formula": "KTlSO4", "space_group": "P2_1/m", "property": "electric field gradients and quadrupole couplings", "method": {"name": "r²SCAN", "program": "dft", "known_error": "In our tests on 74 crystals, 83 quadrupole couplings of various elements lay typically 10% from the measured ones, and within 25% four times in five, though small ones can be far off."}, "notes": ["The gradients are for atoms at rest. Vzz is the tensor's principal value of largest size. A coupling is the size of eQVzz/h, for the isotope's tabulated quadrupole moment Q (Stone, IAEA, INDC(NDS)-0833, 2021). A site's number counts its element's sites in the structure's order.", "Spin–orbit coupling is left out, which can move the gradients at and beside Tl. In our tests it moved some heavy elements' by next to nothing, and Bi's in Bi₂Se₃ by over half.", "We haven't compared a gradient at Tl with measurement, so the known error doesn't cover it.", "The remaining notes are on the crystal's structure and ground state.", "The gap in r²SCAN is typically 20 to 30% too narrow, by our tests.", "With spin–orbit coupling a gap in r²SCAN is usually too narrow, so it needn't be nearer the real one than the gap without."], "caution": "Some of these results are doubtful; see the notes after them.", "structure": {"cell": {"a": 5.721, "b": 5.734, "c": 8.055, "beta": 107.88}, "sites": [["K", "2e", 0.2061, 0.25, 0.0112], ["Tl", "2e", 0.319, 0.25, 0.5633], ["S", "2e", 0.8035, 0.25, 0.2214], ["O", "2e", 0.5995, 0.25, 0.2984], ["O", "2e", 0.7056, 0.25, 0.0278], ["O", "4f", 0.0404, 0.5389, 0.7208]], "relaxed_in": "r²SCAN", "starting_structure": "a calculated one from the Alexandria database"}, "values": {"sites": {"K": {"Vzz_1e21_V_per_m2": -1.97, "asymmetry": 0.2, "Vzz_axis": "towards a neighbouring O", "isotope": "39K", "quadrupole_coupling_size_MHz": 2.88, "highest_NQR_line_MHz": 1.45}, "Tl": {"Vzz_1e21_V_per_m2": 2.1, "asymmetry": 0.47}, "S": {"Vzz_1e21_V_per_m2": -0.32, "asymmetry": 0.97, "isotope": "33S", "quadrupole_coupling_size_MHz": 0.54, "highest_NQR_line_MHz": 0.309}, "O1": {"Vzz_1e21_V_per_m2": 13.1, "asymmetry": 0.07, "isotope": "17O", "quadrupole_coupling_size_MHz": 8.1, "highest_NQR_line_MHz": 2.43}, "O2": {"Vzz_1e21_V_per_m2": 13.1, "asymmetry": 0.0, "isotope": "17O", "quadrupole_coupling_size_MHz": 8.1, "highest_NQR_line_MHz": 2.43}, "O3": {"Vzz_1e21_V_per_m2": 12.7, "asymmetry": 0.05, "isotope": "17O", "quadrupole_coupling_size_MHz": 7.89, "highest_NQR_line_MHz": 2.36}}}, "ground_state": {"method": "r²SCAN", "program": "dft", "energy_above_hull_meV_per_atom": 21, "magnetic_order": "none"}, "notes_on_the_results": {"notes": ["Where the asymmetry is near 1, Vzz's sign and axis say little."]}, "run_times": {"this_property": ["r²SCAN single point with electric field gradients (14 atoms, 160 k-points): 27 s on 4 vCPUs (Intel Xeon)."]}}